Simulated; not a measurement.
{"formula": "NiVTe4", "space_group": "P2/m", "property": "one free layer's structure and bands, and the energy to peel it off the crystal", "method": {"name": "r²SCAN+rVV10", "program": "dft", "known_error": "Layers with moments or a Hubbard U are all but untested against measurement, and in our tests of r²SCAN+rVV10 on others its exfoliation energies lay within the wide scatter of measurements for three crystals and 35% under the one measurement for a fourth, and of gapless layers only graphene has been compared, whose work function it put 0.3 eV too low."}, "notes": ["Energies are for each Å² that the layer has in the crystal.", "The layer's values leave out spin–orbit coupling.", "The free layer keeps the order of spins that it has within the crystal, and no other was tried.", "r²SCAN can give a metal moments that the real one lacks, so the layer's may be false, and so may the bands that it has with them.", "The shortest contact between the crystal's layers is Te–Te.", "The layer was relaxed with about 14 Å of vacuum between its images, keeping its symmetry, and wasn't tested for distortions or unstable vibrations. Its cell is converged to about 0.3% by its stress, with any steps made between relaxations in fixed cells.", "The space group and the ground state are the bulk crystal's, as are the sizes of the errors in the later notes, though their warnings about the method hold for the layer too.", "The remaining notes are on the crystal's structure and ground state.", "r²SCAN+rVV10 can give a metal moments that are too large, or that the real one lacks, and can choose the wrong order."], "caution": "Some of these results are doubtful; see the notes after them.", "structure": {"free_layer": {"layer_group_in_its_standard_setting": "p2/m11", "cell": {"a": 3.639, "b": 12.937, "gamma": 90.0}, "columns": ["element", "x", "y", "height_Å", "moment_within_its_sphere_μB"], "atoms": [["Ni", 0.0, 0.0, 0.0, 0.0], ["Ni", 0.0, 0.5, 0.0, 0.0], ["V", 0.5, 0.25, 0.0, 1.71], ["V", 0.5, 0.75, 0.0, -1.71], ["Te", 0.0, 0.1592, -1.619, -0.1], ["Te", 0.0, 0.6592, -1.619, 0.1], ["Te", 0.5, 0.4237, -1.511, -0.03], ["Te", 0.5, 0.9237, -1.511, 0.03], ["Te", 0.5, 0.0763, 1.511, -0.03], ["Te", 0.5, 0.5763, 1.511, 0.03], ["Te", 0.0, 0.3408, 1.619, -0.1], ["Te", 0.0, 0.8408, 1.619, 0.1]], "relaxed_in": "r²SCAN+rVV10"}, "bulk_crystal": {"cell": {"a": 6.792, "b": 3.744, "c": 5.825, "beta": 87.89}, "sites": [["Ni", "1a", 0, 0, 0], ["V", "1e", 0.5, 0.5, 0], ["Te", "2m", 0.3303, 0, 0.7332], ["Te", "2n", 0.1481, 0.5, 0.2323]], "relaxed_in": "r²SCAN+rVV10", "starting_structure": "a calculated one from the Alexandria database"}}, "values": {"exfoliation_energy_meV_per_Å2": 29.3, "exfoliation_energy_meV_per_atom": 124, "exfoliation_energy_without_relaxing_the_layer_meV_per_Å2": 36.7, "layer_band_gap_eV": 0.0, "layer_states_at_fermi_level_per_eV_per_atom": 0.53, "layer_work_function_eV": 5.1, "layer_magnetic_order": "antiferromagnetic", "layer_thickness_between_outermost_nuclei_Å": 3.24, "layer_strain_when_freed_percent": {"least": -4.8, "greatest": -2.8}, "layer_spacing_in_the_crystal_Å": 5.82, "shortest_contact_between_layers_Å": 3.5}, "ground_state": {"method": "r²SCAN+rVV10", "program": "dft", "energy_above_hull_meV_per_atom": 85, "magnetic_order": "antiferromagnetic"}, "notes_on_the_results": {"notes": ["The cell given is the layer's magnetic one, with 2 times the area of its chemical cell.", "The layer's energy falls unusually far as it relaxes. That may mean that its electrons have settled in another state than the crystal's, and then its values are false.", "The remaining notes are on the crystal's structure and ground state.", "The crystal's relaxation moved far from the starting structure."]}, "run_times": {"this_property": ["r²SCAN+rVV10 single point, 12 runs (12 atoms, spin-polarised): from 20 s (60 k-points, cell with vacuum) to 2.6 min (720 k-points) on 16 vCPUs, summing to 15 min.", "r²SCAN+rVV10 relaxation in a fixed cell, 7 runs (12 atoms, 60 k-points, spin-polarised, cell with vacuum): from 31 s (3 steps) to 52 s (5 steps) on 16 vCPUs (AMD EPYC), summing to 4.7 min.", "r²SCAN+rVV10 single point with band energies (12 atoms, 75 k-points, bands at 111 k-points, spin-polarised, cell with vacuum): 63 s on 16 vCPUs (AMD EPYC).", "Together these used 5.4 vCPU-hours."]}}